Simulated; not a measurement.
{"formula": "MgSe", "space_group": "P4_2/mnm", "property": "relaxed structure and formation energy", "method": {"name": "r²SCAN+rVV10", "program": "dft", "known_error": "On compounds with a large volume per atom in our tests, it missed measured formation enthalpies by 0.06 eV per atom and volumes by 1.7% on average. Its competing phases and elements may have used any of our builds. Put on one zero, their energies agreed within 0.13 meV per atom in nine of ten, but about one magnetic run in fifty ended in another state."}, "notes": ["A learned potential took the relaxation's first steps, and DFT finished it. No distortion of lower symmetry was looked for, except any that an order of spins or orbitals brings, so the crystal may be unstable against one.", "The hull is built from a list of measured and predicted phases of these elements, in the same method. Most of those were relaxed by a learned potential and then loosely by DFT, which in a few left the potential's cell as it was.", "The formation energy is relative to hcp Mg and trigonal Se.", "The gap in r²SCAN+rVV10 is typically 20 to 30% too narrow, by our tests."], "caution": "Some of these results are doubtful; see the notes after them.", "structure": {"cell": {"a": 7.126, "c": 4.271}, "sites": [["Mg", "4f", 0.172, 0.172, 0], ["Se", "4g", 0.1904, 0.8096, 0]], "relaxed_in": "r²SCAN+rVV10", "before_relaxation": {"source": "a calculated one from the Alexandria database", "space_group": "P4_2/mnm", "cell": {"a": 7.232, "c": 4.303}, "sites": [["Mg", "4f", 0.172, 0.172, 0], ["Se", "4g", 0.1891, 0.8109, 0]]}}, "values": {"formation_energy_eV_per_atom": -1.42, "energy_above_hull_meV_per_atom": 53, "cohesive_energy_eV_per_atom": 3.68, "band_gap_eV": 3.25, "gap_is_direct": true, "least_direct_gap_eV": 3.25, "density_g_per_cm3": 3.16, "volume_Å3_per_atom": 27.11, "magnetic_order": "none", "dimensions_of_bonding": 3, "is_polar": false, "nearest_neighbours_Å": {"Mg–Se": 2.55}, "neighbours": {"Mg": "4 Se (2 at 2.55 and 2 at 2.59 Å) [MgSe₄ tetrahedron, angles 96 to 114°]", "Se": "4 Mg (2 at 2.55 and 2 at 2.59 Å)"}, "shortest_distances_of_other_pairs_Å": {"Mg–Mg": 3.47}, "lowest_mixture_of_other_formulas": [{"formula": "MgSe2", "space_group": "Pa-3", "share_of_atoms": 0.75, "formation_energy_eV_per_atom": -1.004, "structure_is_from": "the Materials Project"}, {"formula": "Mg", "share_of_atoms": 0.25}], "energy_above_that_mixture_meV_per_atom": -667}, "measured": ["Measured on MgSe (zinc blende, F-43m): band gap 4.05 eV (300 K).", "Measured on MgSe (zincblende, F-43m): band gap 4.0 eV.", "Measured on MgSe (phase not stated): cohesive energy 662 kJ/mol (heats of formation).", "Measured on MgSe (rock salt, Fm-3m): density 4.21 g/cm³.", "Measured on MgSe (cubic): density 4.2 g/cm³.", "Measured on MgSe (phase not stated): density 4.21 g/cm³.", "Measured on MgSe (NaCl type (B1), Fm-3m): formation enthalpy -272 kJ/mol (298 K).", "Measured on MgSe (NaCl type (B1), Fm-3m): formation enthalpy -272 kJ/mol, or -1.41 eV/atom (298 K)."], "notes_on_the_results": {"notes": ["In a separate calculation of its elastic constants at 0 K, a strain lowered the structure's energy, so it came out mechanically unstable. These values are for it undistorted.", "Through its 4 Se, Mg shares an edge with 1 Mg, and corners with 10 Mg (Mg–Se–Mg 114°).", "The crystal lies 53 meV per atom above another structure of this formula, a measured one (COD 9008673) in space group Fm-3m. That structure has a formation energy of −1.473 eV per atom and 20.2 Å³ per atom, and is listed with 2 atoms in its primitive cell. On its own mesh of k-points, that structure's gap is 2.5 eV in r²SCAN+rVV10.", "No moments survive from a start with parallel spins.", "The band gap is direct, at Γ."]}, "run_times": {"relaxation_and_ground_state": ["The learned potential PET-MAD, first guess at the structure, which DFT may not use (8 atoms): 10 s on 4 vCPUs (Intel Xeon).", "r²SCAN+rVV10 single point, 2 runs (8 atoms): 9 s (48 k-points, spin-polarised) and 10 s (180 k-points) on 4 vCPUs (AMD EPYC).", "r²SCAN+rVV10 relaxation (8 atoms, 48 k-points, 6 steps): 11 s on 4 vCPUs (AMD EPYC).", "r²SCAN+rVV10 single point with band energies, 2 runs (8 atoms, 48 k-points): 6 s (bands at 3 k-points) and 10 s (bands at 47 k-points) on 4 vCPUs (AMD EPYC).", "Together these used 3.7 vCPU-minutes."]}}